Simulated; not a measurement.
{"material": "amorphous HfSiO₄", "defect": "P in place of Si", "method": "These results are calculated by density functional theory, in the hybrid HSE06 unless a key names another functional. The film is modelled by 6 periodic cells, with no surface, which were chosen from 8 for a low energy, a wide gap and few dangling bonds. First the learned potential PET-MAD-S 1.6 quenched them from the melt at about 70 K/ps, with springs to keep hot anions from pairing. r²SCAN then aged each by keeping whichever of over 100 local disturbances lowered it, and r²SCAN+rVV10 relaxed it to zero stress. Plain r²SCAN then relaxed its atoms once more. Each site is a random Si atom of a cell. The film only relaxes about the defect, and isn't melted or annealed with it, so an impurity that was there during growth may be bonded otherwise. Our plane-wave PAW DFT code relaxed each charge at fixed volume and spin, first in r²SCAN (500 eV) from distorted starts and from the neighbouring charges' structures, and then in HSE06 (450 eV) from the best of those, at Γ. Spin–orbit coupling and zero-point motion are left out. Charged cells have Kumagai and Oba's correction, and vertical levels that of Gake et al., both in our own code, with the film's dielectric constants from perturbation theory in r²SCAN, at Γ in one to three of its cells.", "known_error": "In our tests, mostly on vacancies, H and main-group guests in oxides and nitrides, a site's thermodynamic level in HSE06 moved by 0.05 eV in VASP at the same structures (root mean square), by 0.2 in a cell four times as large, and by 0.2 with 60% more starts, which moved a mean of six sites by 0.1. Most hardly moved, and a few by 1 eV or more. Those starts moved HSE06's vertical levels by 0.4 eV, and formation energies in both HSE06 and r²SCAN by 0.2, apart from two sites in Si₃N₄. Where we compared them, HSE06's gaps of such cells lay from about 1.5 eV under measured ones (SiO₂ and AlN) to about 1 over (Nb₂O₅), so whether a level near an edge is in a real film's gap isn't settled.", "check_against_measurements": "In HSE06, eleven vertical levels in amorphous oxides were 0.9 eV from measured absorption, photoemission and detrapping energies (root mean square), which misses our bar of 0.6, though an absorption also has the attraction that these leave out. The error in a change was 1.2 eV, against 2.1 for predicting none. HSE06's thermodynamic levels in two silicate glasses failed against redox potentials in melts: under 80% of pairs were in order, and changes were worse than predicting none. A melt compensates each charge and these cells don't, and the errors follow the defect's charge, by about 1 eV for each unit.", "definitions": "A level is the Fermi level at which two relaxed charges are equal in energy, whatever barrier lies between them. A vertical level keeps the atoms of its first charge, and has no attraction between electron and hole. Each method's edges are its own highest filled and lowest empty levels of the same cell with nothing added. They can be tail states, and they and the film's own traps can lie on the miscoordinated atoms that a fast quench leaves. U is the level at which a charge gains an electron less that at which it loses one. It is given only at sites where every carrier is on or beside the defect, and the spin on the P changes in both steps with no bond between anions made or broken, so its mean needn't be the difference of the mean levels. A carrier counts as spread if under about half of it lies in a sphere of 15 atoms' volume. So small a cell can't hold a shallow, hydrogen-like state. A state with no unpaired electron is spin-restricted. Each method has its own state of each charge, which is the lowest that it found, except that one with a spread carrier has to be 0.7 eV lower to count, and one with a carrier trapped elsewhere 0.5 eV. Charges that weren't tried can be lower, as the film itself can trap further carriers. A bond is any contact within 0.45 Å of the covalent radii's sum that no third atom bridges at over 80°. Formation energies have the Fermi level at the method's own valence edge, and exchange atoms with black P and Si. They leave out what the glass itself gained, where undoing the defect shows a gain. If the P held all the change, its formal valence would be the charge plus 4. An atom's spin or share is that in its Voronoi cell.", "charges_tried": ["+1", "0", "−1"], "site": "1 of 6", "place_angstrom": [9.52, 10.05, 4.04], "bonds_of_the_Si_that_was_there_in_r2scan": "O at 1.60, O at 1.61, O at 1.62, O at 1.62 Å", "the_host_cells_atoms_by_number_of_bonds_in_r2scan": {"Hf": {"5": 2, "6": 12, "7": 2, "8": 2}, "O": {"2": 36, "3": 31, "4": 5}, "Si": {"4": 17, "5": 1}}, "structure_before_relaxing_made_from_the_r2scan_host": {"lattice_angstrom": [[11.572, 0.355, 0.356], [0.357, 11.033, -0.283], [0.352, -0.285, 11.253]], "positions_angstrom": {"Hf1": [3.25, 3.2, 6.67], "Hf2": [8.77, 5.44, 6.01], "Hf3": [0.59, 6.2, 6.61], "Hf4": [2.67, 8.62, 6.15], "Hf5": [2.84, 6.57, 9.41], "Hf6": [0.67, 9.71, -0.12], "Hf7": [3.5, 2.41, 3.36], "Hf8": [0.32, 1.63, 1.77], "Hf9": [6.57, 3.13, 6.55], "Hf10": [3.47, 0.75, 0.31], "Hf11": [0.49, 3.52, 4.79], "Hf12": [5.27, 6.72, 6.67], "Hf13": [10.59, 7.65, 10.1], "Hf14": [1.68, 0.74, 9.2], "Hf15": [11.48, 4.37, 10.07], "Hf16": [1.31, 0.48, 5.88], "Hf17": [6.05, 4.79, 9.26], "Hf18": [9.54, 1.51, 6.75], "O19": [0.95, 11.45, 3.17], "O20": [2.25, 2.2, 5.0], "O21": [1.36, 9.3, 1.7], "O22": [9.23, 7.22, 6.86], "O23": [10.44, 0.63, 1.52], "O24": [2.72, 4.37, 1.02], "O25": [3.57, 7.61, -0.39], "O26": [12.03, 2.6, 9.55], "O27": [6.79, 7.86, 6.3], "O28": [2.51, 6.87, 7.48], "O29": [1.27, 7.74, 10.05], "O30": [8.77, 8.81, 4.76], "O31": [7.35, 1.3, 6.93], "O32": [4.82, 6.25, 8.56], "O33": [0.79, 5.78, 1.98], "O34": [4.19, 7.6, 5.08], "O35": [7.98, 6.93, 1.69], "O36": [8.7, 7.55, 10.51], "O37": [-0.24, 2.93, 3.08], "O38": [8.14, 6.01, 4.29], "O39": [10.87, 5.4, 5.78], "O40": [4.35, 8.7, 7.47], "O41": [11.38, 2.32, 6.17], "O42": [5.96, 10.83, 7.88], "O43": [2.33, 1.64, 7.45], "O44": [4.88, 3.63, 7.69], "O45": [1.59, -0.82, 7.57], "O46": [10.54, 9.04, 8.75], "O47": [7.94, 2.31, 10.97], "O48": [0.63, 8.27, 6.69], "O49": [7.37, 4.51, 2.29], "O50": [1.61, 0.21, 11.35], "O51": [9.88, 5.38, 2.55], "O52": [4.13, 5.16, 5.46], "O53": [1.75, 9.58, 4.54], "O54": [8.53, -0.8, 2.84], "O55": [9.13, 0.39, 5.13], "O56": [3.86, 10.68, 9.33], "O57": [8.26, 9.83, 7.06], "O58": [7.31, 3.33, 8.68], "O59": [2.26, 4.65, 9.83], "O60": [8.8, 3.46, 6.42], "O61": [4.78, 4.02, 10.45], "O62": [3.35, 6.24, 2.9], "O63": [3.01, 2.12, 10.37], "O64": [1.59, 4.37, 6.51], "O65": [11.44, 6.11, 8.83], "O66": [4.05, 9.95, 0.64], "O67": [9.31, 1.62, 8.73], "O68": [11.15, 5.99, 11.46], "O69": [11.04, 9.53, 3.81], "O70": [12.18, 10.65, 9.55], "O71": [4.76, 1.98, 5.74], "O72": [7.08, 1.96, 2.25], "O73": [11.33, 11.1, 6.94], "O74": [7.05, 5.64, 10.69], "O75": [2.15, 4.15, 3.54], "O76": [9.59, 4.01, 9.84], "O77": [5.38, 1.24, 0.36], "O78": [3.33, -0.32, 5.83], "O79": [6.33, 10.63, 5.29], "O80": [10.3, 9.41, 0.4], "O81": [6.86, 3.3, 4.59], "O82": [6.02, 8.14, 0.68], "O83": [4.99, 3.48, 2.77], "O84": [5.7, 8.91, 9.7], "O85": [4.37, 0.65, 3.6], "O86": [2.46, 1.77, 1.84], "O87": [7.9, 0.17, 0.53], "O88": [1.85, 6.72, 5.0], "O89": [11.48, 3.96, 0.87], "O90": [6.81, 5.27, 6.91], "Si91": [6.59, 3.31, 3.01], "Si92": [7.07, 10.86, 6.71], "Si93": [3.26, 3.67, 10.72], "Si94": [2.26, 5.2, 2.3], "Si95": [9.12, -0.37, 1.41], "Si96": [0.91, 9.81, 3.16], "Si97": [11.12, 5.43, 1.56], "Si98": [4.96, 9.76, 8.54], "Si99": [8.31, 8.41, 6.26], "Si100": [4.74, 8.7, -0.11], "Si101": [7.26, 7.19, 0.26], "Si102": [11.75, 9.94, 8.05], "Si103": [6.94, 1.49, 0.7], "Si104": [8.58, 2.77, 9.56], "Si105": [3.35, 6.29, 4.53], "Si106": [4.61, 0.39, 5.17], "Si107": [8.31, 5.74, 2.7], "P108": [9.52, 10.05, 4.04]}}, "gap_in_hse06_ev": 5.88, "gap_in_r2scan_ev": 4.72, "levels": [{"charges": "+1/0", "above_valence_edge_in_hse06_ev": 4.94, "below_conduction_edge_in_hse06_ev": 0.94, "above_valence_edge_in_r2scan_ev": 4.07, "notes_on_hse06": ["Here a carrier lies mainly on the film's atoms beyond the defect's first neighbours at charge 0, in a trap that the film has anyway or that the defect made."]}, {"charges": "0/−1", "above_valence_edge_in_hse06_ev": 4.36, "below_conduction_edge_in_hse06_ev": 1.52, "above_valence_edge_in_r2scan_ev": 3.4, "notes_on_hse06": ["Here a carrier lies mainly on the film's atoms beyond the defect's first neighbours at charge 0, in a trap that the film has anyway or that the defect made."]}, {"charges": "+1/−1", "above_valence_edge_in_hse06_ev": 4.65, "below_conduction_edge_in_hse06_ev": 1.23, "above_valence_edge_in_r2scan_ev": 3.74}], "vertical_levels": [{"from_charge": "−1", "to_charge": "0", "above_valence_edge_in_hse06_ev": 1.12, "below_conduction_edge_in_hse06_ev": 4.76}], "states_in_hse06": [{"charge": "+1", "unpaired_electrons": 0, "lowest_of_the_charges_tried_at_fermi_levels": "below 4.65 eV", "formation_energy_in_r2scan_ev": -0.57, "correction_included_in_hse06_ev": 0.21, "bonds_of_the_added_P": "O at 1.50, O at 1.53, O at 1.53, O at 1.54 Å", "unpaired_electrons_tried_in_either_method": [0], "starts": {"HSE06": 1, "r²SCAN": 7}, "largest_force_ev_per_angstrom": 0.032}, {"charge": "0", "unpaired_electrons": 1, "carriers": "some trapped elsewhere in the film", "formation_energy_in_r2scan_ev": 3.5, "bonds_of_the_added_P": "O at 1.50, O at 1.53, O at 1.53, O at 1.54 Å", "atoms_with_most_spin": [{"atom": "Hf1", "spin": 0.42, "from_the_added_atom_angstrom": 7.6, "bonds": "O at 2.01, O at 2.04, O at 2.10, O at 2.19, O at 2.25, O at 2.48 Å"}, {"atom": "Hf7", "spin": 0.23, "from_the_added_atom_angstrom": 6.6, "bonds": "O at 1.95, O at 2.01, O at 2.06, O at 2.09, O at 2.25, O at 2.52 Å"}], "other_minima": [{"uncorrected_energy_over_this_in_hse06_ev": 0.97, "unpaired_electrons": 1, "carriers": "on or beside the defect"}, {"uncorrected_energy_over_this_in_hse06_ev": 1.65, "unpaired_electrons": 1, "carriers": "on or beside the defect"}], "unpaired_electrons_tried_in_either_method": [1], "starts": {"HSE06": 3, "r²SCAN": 13}, "largest_force_ev_per_angstrom": 0.043, "relaxed_positions_of_atoms_that_moved_over_0.15_angstrom": {"Hf7": [3.59, 2.43, 3.54], "O20": [2.1, 2.09, 4.97], "O52": [4.17, 5.31, 5.5]}}, {"charge": "−1", "unpaired_electrons": 0, "carriers": "on or beside the defect", "lowest_of_the_charges_tried_at_fermi_levels": "above 4.65 eV", "formation_energy_in_r2scan_ev": 6.9, "correction_included_in_hse06_ev": 0.11, "bonds_of_the_added_P": "O at 1.59, O at 1.62, O at 1.63 Å", "unpaired_electrons_tried_in_either_method": [0, 2], "starts": {"HSE06": 1, "r²SCAN": 20}, "largest_force_ev_per_angstrom": 0.051, "relaxed_positions_of_atoms_that_moved_over_0.15_angstrom": {"Hf2": [8.76, 5.52, 6.17], "Hf3": [0.44, 6.26, 6.59], "Hf12": [5.44, 6.75, 6.68], "Hf13": [10.21, 7.64, 10.09], "O22": [8.6, 7.43, 8.85], "O27": [7.27, 7.53, 6.65], "O30": [9.81, 7.3, 6.63], "O31": [7.44, 1.18, 6.92], "O35": [7.28, 6.54, 2.07], "O36": [8.78, 7.56, 11.42], "O38": [8.12, 5.81, 4.42], "O42": [6.15, 10.7, 7.95], "O49": [7.78, 4.07, 2.49], "O51": [9.81, 5.71, 2.47], "O54": [8.66, -0.71, 2.87], "O55": [9.26, 0.48, 5.01], "O57": [8.42, 9.73, 7.08], "O66": [3.84, 9.91, 0.57], "O71": [4.8, 1.87, 5.98], "O72": [7.0, 1.71, 2.26], "O74": [6.97, 5.78, 10.72], "O81": [6.8, 3.02, 4.68], "O82": [5.85, 8.2, 0.84], "O85": [4.47, 0.74, 3.7], "O90": [6.77, 5.13, 6.97], "Si91": [6.67, 3.07, 3.09], "Si92": [7.19, 10.72, 6.72], "Si97": [11.07, 5.57, 1.51], "Si99": [8.64, 8.15, 7.41], "Si101": [7.06, 7.15, 0.58], "Si107": [8.25, 5.56, 2.83]}}]}